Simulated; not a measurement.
{"material": "amorphous Ca₀.₇Si₀.₃O₁.₃ on 4H-SiC", "family": "amorphous insulators on GaN and silicon carbide", "design": {"channel": "4H-SiC", "host": "Ca", "guest": "Si", "share": 0.3, "nitrogen": 0}, "what": "one periodic stack of amorphous Ca₀.₇Si₀.₃O₁.₃ and 4H-SiC(0001), with two interfaces", "formula": "Ca32C120H24O72Si134", "method": "Quenched from the melt with the learned potential PET-MAD, and partly relaxed in r²SCAN with the channel's inner planes held. The barriers use this stack's line-up, HSE06 edges for the channel, and dielectric-dependent PBE0 edges for the vibrating glass. The channel is two mirrored halves, whose backs are capped with hydrogen and face each other across a gap.", "check_against_measurements": {"summary": "Barriers for holes were compared with 18 photoemission values from three groups, mostly of simple oxides on GaN. A change of insulator within one group's values was 0.63 eV off, against 1.03 eV for predicting no change, but among the metal oxides alone it was hardly better than predicting no change. Barriers for electrons failed the same check (1.6 eV off, no better than no change), and oxynitrides, the interface's own dipole and the other properties are unchecked.", "properties": {"barrier for holes": {"bar": "missed, with an error in a change of 0.63 eV, where 0.5 was allowed and predicting no change gives 1.03", "least_change_taken_as_resolved": "0.65 eV"}}, "failed": {"barrier for electrons": "an error in a change of 1.63 eV, against a bar of 0.50 and 1.60 for predicting no change"}}, "known_limit": "Against 12 measured cases on GaN and SiC, ten of this method's conduction edges were within about 0.8 eV, as often high as low. MgO's was about 3 eV too low, and that of an oxide of Al and Ti 1.5 eV too high. So a change in the barrier for electrons between insulators was no better than predicting none.", "caveats": ["By our own rule, a cell is partly crystallised if its cations' strongest Bragg peak is over half a perfect crystal's. Glassy ones have 0.15 to 0.4 of it, and some lie between.", "The hybrid's gaps of these glasses can miss those of real films by about 2 eV either way. Silica's is 9.9 eV against a measured 8.9 (Afanas'ev and Stesmans, 2000), and MgO's barriers on GaN are 2.3 eV for holes and 0.1 for electrons, against a measured 1.2 and 2.8 (Supardan and colleagues, 2019)."], "quench_ps": 13.8, "partly_crystallised": false, "strongest_bragg_peak_of_the_cations": 0.21, "barriers_ev": {"electrons": 0.449, "holes": 2.747}, "r2scan_gap_at_one_k_point_ev": 0.931, "largest_force_left_ev_angstrom": 0.093, "structure_from_learned_potential": {"lattice_angstrom": [[9.228, 5.328, 0.0], [-9.228, 5.328, 0.0], [0.0, 0.0, 52.745]], "sites_fractional": [["Si", 0.0035, 0.5026, 0.5216], ["Si", 0.1671, 0.8323, 0.5215], ["Si", 0.9988, 0.0, 0.521], ["Si", 0.1677, 0.3322, 0.5121], ["Si", 0.3306, 0.6662, 0.5209], ["Si", 0.3342, 0.1668, 0.521], ["Si", 0.5016, 0.4998, 0.5213], ["Si", 0.6667, 0.8369, 0.521], ["Si", 0.4991, 0.001, 0.5175], ["Si", 0.6667, 0.335, 0.5186], ["Si", 0.8305, 0.6679, 0.5219], ["Si", 0.8314, 0.1654, 0.5169], ["C", 0.1662, 0.6663, 0.5081], ["C", 0.3318, 0.0004, 0.5079], ["C", 0.1673, 0.165, 0.5076], ["C", 0.3346, 0.5007, 0.5081], ["C", 0.4981, 0.8325, 0.508], ["C", 0.4996, 0.3336, 0.5081], ["C", 0.6648, 0.668, 0.5085], ["C", 0.8339, 0.0003, 0.5074], ["C", 0.6662, 0.1684, 0.506], ["C", 0.8352, 0.5013, 0.5088], ["C", 0.9997, 0.8336, 0.509], ["C", 0.0005, 0.3342, 0.5076], ["Si", 0.1663, 0.6673, 0.4724], ["Si", 0.3326, 0.9998, 0.4721], ["Si", 0.1668, 0.1652, 0.4713], ["Si", 0.3347, 0.5013, 0.4715], ["Si", 0.4994, 0.8329, 0.4721], ["Si", 0.5003, 0.3335, 0.4721], ["Si", 0.6668, 0.667, 0.4727], ["Si", 0.833, 0.9988, 0.4718], ["Si", 0.666, 0.1668, 0.4709], ["Si", 0.834, 0.5012, 0.4725], ["Si", 0.9994, 0.8328, 0.4729], ["Si", 0.9996, 0.334, 0.4711], ["C", 0.1667, 0.5, 0.46], ["C", 0.3333, 0.8333, 0.46], ["C", 0.1667, 1.0, 0.46], ["C", 0.3333, 0.3333, 0.46], ["C", 0.5, 0.6667, 0.46], ["C", 0.5, 0.1667, 0.46], ["C", 0.6667, 0.5, 0.46], ["C", 0.8333, 0.8333, 0.46], ["C", 0.6667, 1.0, 0.46], ["C", 0.8333, 0.3333, 0.46], ["C", 0.0, 0.6667, 0.46], ["C", 0.0, 0.1667, 0.46], ["Si", 0.1667, 0.5, 0.4241], ["Si", 0.3333, 0.8333, 0.4241], ["Si", 0.1667, 1.0, 0.4241], ["Si", 0.3333, 0.3333, 0.4241], ["Si", 0.5, 0.6667, 0.4241], ["Si", 0.5, 0.1667, 0.4241], ["Si", 0.6667, 0.5, 0.4241], ["Si", 0.8333, 0.8333, 0.4241], ["Si", 0.6667, 1.0, 0.4241], ["Si", 0.8333, 0.3333, 0.4241], ["Si", 0.0, 0.6667, 0.4241], ["Si", 0.0, 0.1667, 0.4241], ["C", 0.1667, 0.6667, 0.4121], ["C", 0.3333, 0.0, 0.4121], ["C", 0.1667, 0.1667, 0.4121], ["C", 0.3333, 0.5, 0.4121], ["C", 0.5, 0.8333, 0.4121], ["C", 0.5, 0.3333, 0.4121], ["C", 0.6667, 0.6667, 0.4121], ["C", 0.8333, 0.0, 0.4121], ["C", 0.6667, 0.1667, 0.4121], ["C", 0.8333, 0.5, 0.4121], ["C", 0.0, 0.8333, 0.4121], ["C", 0.0, 0.3333, 0.4121], ["Si", 0.1667, 0.6667, 0.3763], ["Si", 0.3333, 0.0, 0.3763], ["Si", 0.1667, 0.1667, 0.3763], ["Si", 0.3333, 0.5, 0.3763], ["Si", 0.5, 0.8333, 0.3763], ["Si", 0.5, 0.3333, 0.3763], ["Si", 0.6667, 0.6667, 0.3763], ["Si", 0.8333, 0.0, 0.3763], ["Si", 0.6667, 0.1667, 0.3763], ["Si", 0.8333, 0.5, 0.3763], ["Si", 0.0, 0.8333, 0.3763], ["Si", 0.0, 0.3333, 0.3763], ["C", 1.0, 0.5, 0.3645], ["C", 0.1667, 0.8333, 0.3645], ["C", 0.0, 0.0, 0.3645], ["C", 0.1667, 0.3333, 0.3645], ["C", 0.3333, 0.6667, 0.3645], ["C", 0.3333, 0.1667, 0.3645], ["C", 0.5, 0.5, 0.3645], ["C", 0.6667, 0.8333, 0.3645], ["C", 0.5, 1.0, 0.3645], ["C", 0.6667, 0.3333, 0.3645], ["C", 0.8333, 0.6667, 0.3645], ["C", 0.8333, 0.1667, 0.3645], ["Si", 1.0, 0.5, 0.3286], ["Si", 0.1667, 0.8333, 0.3286], ["Si", 0.0, 0.0, 0.3286], ["Si", 0.1667, 0.3333, 0.3286], ["Si", 0.3333, 0.6667, 0.3286], ["Si", 0.3333, 0.1667, 0.3286], ["Si", 0.5, 0.5, 0.3286], ["Si", 0.6667, 0.8333, 0.3286], ["Si", 0.5, 1.0, 0.3286], ["Si", 0.6667, 0.3333, 0.3286], ["Si", 0.8333, 0.6667, 0.3286], ["Si", 0.8333, 0.1667, 0.3286], ["C", 0.1667, 0.6667, 0.3167], ["C", 0.3333, 0.0, 0.3167], ["C", 0.1667, 0.1667, 0.3167], ["C", 0.3333, 0.5, 0.3167], ["C", 0.5, 0.8333, 0.3167], ["C", 0.5, 0.3333, 0.3167], ["C", 0.6667, 0.6667, 0.3167], ["C", 0.8333, 0.0, 0.3167], ["C", 0.6667, 0.1667, 0.3167], ["C", 0.8333, 0.5, 0.3167], ["C", 0.0, 0.8333, 0.3167], ["C", 0.0, 0.3333, 0.3167], ["H", 0.1667, 0.6667, 0.2964], ["H", 0.3333, 0.0, 0.2964], ["H", 0.1667, 0.1667, 0.2964], ["H", 0.3333, 0.5, 0.2964], ["H", 0.5, 0.8333, 0.2964], ["H", 0.5, 0.3333, 0.2964], ["H", 0.6667, 0.6667, 0.2964], ["H", 0.8333, 0.0, 0.2964], ["H", 0.6667, 0.1667, 0.2964], ["H", 0.8333, 0.5, 0.2964], ["H", 0.0, 0.8333, 0.2964], ["H", 0.0, 0.3333, 0.2964], ["Si", 0.9981, 0.4999, 0.0024], ["Si", 0.1616, 0.8302, 0.9988], ["Si", 0.0052, 0.0047, 0.9983], ["Si", 0.1658, 0.3343, 0.0028], ["Si", 0.3292, 0.6656, 0.9983], ["Si", 0.335, 0.1706, 0.999], ["Si", 0.4976, 0.5028, 0.9984], ["Si", 0.6707, 0.8378, 0.9991], ["Si", 0.4986, 0.9967, 0.9987], ["Si", 0.6662, 0.3328, 0.9979], ["Si", 0.8322, 0.6664, 0.9985], ["Si", 0.8355, 0.1674, 0.0014], ["C", 0.1656, 0.6669, 0.012], ["C", 0.3322, 0.9999, 0.0106], ["C", 0.1691, 0.1687, 0.0122], ["C", 0.3329, 0.5021, 0.0118], ["C", 0.4989, 0.8314, 0.0109], ["C", 0.502, 0.3365, 0.0108], ["C", 0.6659, 0.6677, 0.011], ["C", 0.8367, 0.0024, 0.0118], ["C", 0.666, 0.1659, 0.0109], ["C", 0.8306, 0.4993, 0.0115], ["C", 0.9983, 0.834, 0.0112], ["C", 0.9987, 0.3335, 0.0137], ["Si", 0.167, 0.6673, 0.0477], ["Si", 0.333, 0.9999, 0.0469], ["Si", 0.1672, 0.1664, 0.0478], ["Si", 0.3341, 0.501, 0.0477], ["Si", 0.4996, 0.8328, 0.0471], ["Si", 0.5006, 0.3342, 0.047], ["Si", 0.6665, 0.6668, 0.047], ["Si", 0.834, 0.0, 0.0476], ["Si", 0.6661, 0.1664, 0.0473], ["Si", 0.8322, 0.5, 0.0475], ["Si", 0.9995, 0.8335, 0.047], ["Si", 0.9995, 0.3331, 0.0488], ["C", 0.1667, 0.5, 0.0596], ["C", 0.3333, 0.8333, 0.0596], ["C", 0.1667, 1.0, 0.0596], ["C", 0.3333, 0.3333, 0.0596], ["C", 0.5, 0.6667, 0.0596], ["C", 0.5, 0.1667, 0.0596], ["C", 0.6667, 0.5, 0.0596], ["C", 0.8333, 0.8333, 0.0596], ["C", 0.6667, 1.0, 0.0596], ["C", 0.8333, 0.3333, 0.0596], ["C", 0.0, 0.6667, 0.0596], ["C", 0.0, 0.1667, 0.0596], ["Si", 0.1667, 0.5, 0.0955], ["Si", 0.3333, 0.8333, 0.0955], ["Si", 0.1667, 1.0, 0.0955], ["Si", 0.3333, 0.3333, 0.0955], ["Si", 0.5, 0.6667, 0.0955], ["Si", 0.5, 0.1667, 0.0955], ["Si", 0.6667, 0.5, 0.0955], ["Si", 0.8333, 0.8333, 0.0955], ["Si", 0.6667, 1.0, 0.0955], ["Si", 0.8333, 0.3333, 0.0955], ["Si", 0.0, 0.6667, 0.0955], ["Si", 0.0, 0.1667, 0.0955], ["C", 0.1667, 0.6667, 0.1074], ["C", 0.3333, 0.0, 0.1074], ["C", 0.1667, 0.1667, 0.1074], ["C", 0.3333, 0.5, 0.1074], ["C", 0.5, 0.8333, 0.1074], ["C", 0.5, 0.3333, 0.1074], ["C", 0.6667, 0.6667, 0.1074], ["C", 0.8333, 0.0, 0.1074], ["C", 0.6667, 0.1667, 0.1074], ["C", 0.8333, 0.5, 0.1074], ["C", 0.0, 0.8333, 0.1074], ["C", 0.0, 0.3333, 0.1074], ["Si", 0.1667, 0.6667, 0.1432], ["Si", 0.3333, 0.0, 0.1432], ["Si", 0.1667, 0.1667, 0.1432], ["Si", 0.3333, 0.5, 0.1432], ["Si", 0.5, 0.8333, 0.1432], ["Si", 0.5, 0.3333, 0.1432], ["Si", 0.6667, 0.6667, 0.1432], ["Si", 0.8333, 0.0, 0.1432], ["Si", 0.6667, 0.1667, 0.1432], ["Si", 0.8333, 0.5, 0.1432], ["Si", 0.0, 0.8333, 0.1432], ["Si", 0.0, 0.3333, 0.1432], ["C", 1.0, 0.5, 0.155], ["C", 0.1667, 0.8333, 0.155], ["C", 0.0, 0.0, 0.155], ["C", 0.1667, 0.3333, 0.155], ["C", 0.3333, 0.6667, 0.155], ["C", 0.3333, 0.1667, 0.155], ["C", 0.5, 0.5, 0.155], ["C", 0.6667, 0.8333, 0.155], ["C", 0.5, 1.0, 0.155], ["C", 0.6667, 0.3333, 0.155], ["C", 0.8333, 0.6667, 0.155], ["C", 0.8333, 0.1667, 0.155], ["Si", 1.0, 0.5, 0.1909], ["Si", 0.1667, 0.8333, 0.1909], ["Si", 0.0, 0.0, 0.1909], ["Si", 0.1667, 0.3333, 0.1909], ["Si", 0.3333, 0.6667, 0.1909], ["Si", 0.3333, 0.1667, 0.1909], ["Si", 0.5, 0.5, 0.1909], ["Si", 0.6667, 0.8333, 0.1909], ["Si", 0.5, 1.0, 0.1909], ["Si", 0.6667, 0.3333, 0.1909], ["Si", 0.8333, 0.6667, 0.1909], ["Si", 0.8333, 0.1667, 0.1909], ["C", 0.1667, 0.6667, 0.2029], ["C", 0.3333, 0.0, 0.2029], ["C", 0.1667, 0.1667, 0.2029], ["C", 0.3333, 0.5, 0.2029], ["C", 0.5, 0.8333, 0.2029], ["C", 0.5, 0.3333, 0.2029], ["C", 0.6667, 0.6667, 0.2029], ["C", 0.8333, 0.0, 0.2029], ["C", 0.6667, 0.1667, 0.2029], ["C", 0.8333, 0.5, 0.2029], ["C", 0.0, 0.8333, 0.2029], ["C", 0.0, 0.3333, 0.2029], ["H", 0.1667, 0.6667, 0.2232], ["H", 0.3333, 0.0, 0.2232], ["H", 0.1667, 0.1667, 0.2232], ["H", 0.3333, 0.5, 0.2232], ["H", 0.5, 0.8333, 0.2232], ["H", 0.5, 0.3333, 0.2232], ["H", 0.6667, 0.6667, 0.2232], ["H", 0.8333, 0.0, 0.2232], ["H", 0.6667, 0.1667, 0.2232], ["H", 0.8333, 0.5, 0.2232], ["H", 0.0, 0.8333, 0.2232], ["H", 0.0, 0.3333, 0.2232], ["Ca", 0.4594, 0.3209, 0.5813], ["O", 0.3378, 0.4181, 0.6062], ["Si", 0.098, 0.5177, 0.6561], ["Si", 0.335, 0.6449, 0.7341], ["O", 0.1589, 0.5673, 0.7372], ["O", 0.1798, 0.7575, 0.6035], ["Ca", 0.6326, 0.6824, 0.5782], ["Ca", 0.919, 0.4179, 0.7349], ["Ca", 0.1026, 0.2371, 0.6291], ["O", 0.6408, 0.9394, 0.6843], ["O", 0.0271, 0.3702, 0.9295], ["O", 0.3864, 0.7981, 0.7183], ["O", 0.5216, 0.0248, 0.5491], ["O", 0.6769, 0.144, 0.589], ["Si", 0.3452, 0.1114, 0.6357], ["O", 0.0169, 0.0179, 0.968], ["Ca", 0.0735, 0.0074, 0.6716], ["O", 0.9632, 0.2812, 0.5983], ["O", 0.4242, 0.6877, 0.6032], ["O", 0.4828, 0.5041, 0.9672], ["O", 0.1792, 0.834, 0.552], ["O", 0.8135, 0.1721, 0.5478], ["O", 0.0118, 0.4935, 0.552], ["O", 0.448, 0.3645, 0.9106], ["O", 0.5026, 0.0692, 0.9119], ["O", 0.9126, 0.6045, 0.7093], ["Si", 0.271, 0.065, 0.7201], ["O", 0.9286, 0.406, 0.6549], ["Ca", 0.4542, 0.2124, 0.8832], ["O", 0.7361, 0.8601, 0.6076], ["O", 0.0074, 0.0184, 0.5512], ["Ca", 0.937, 0.6037, 0.5812], ["O", 0.397, 0.9548, 0.8685], ["Si", 0.5613, 0.2402, 0.7375], ["O", 0.0947, 0.6733, 0.6514], ["Ca", 0.1412, 0.6463, 0.941], ["Ca", 0.5109, 0.7339, 0.9425], ["O", 0.4262, 0.6985, 0.7608], ["Ca", 0.6065, 0.8832, 0.6382], ["Si", 0.006, 0.34, 0.9588], ["Ca", 0.2961, 0.3208, 0.9437], ["O", 0.2245, 0.1788, 0.7102], ["O", 0.8937, 0.2262, 0.7169], ["Ca", 0.1607, 0.9875, 0.5794], ["O", 0.5012, 0.994, 0.9676], ["Ca", 0.3958, 0.9045, 0.7622], ["O", 0.2774, 0.2053, 0.6475], ["O", 0.4557, 0.6203, 0.8393], ["O", 0.8607, 0.1926, 0.9693], ["Ca", 0.3592, 0.1554, 0.788], ["O", 0.154, 0.8152, 0.9681], ["O", 0.2119, 0.9371, 0.6989], ["Ca", 0.8302, 0.1834, 0.6727], ["Ca", 0.4391, 0.3046, 0.679], ["Ca", 0.32, 0.9963, 0.9464], ["O", 0.855, 0.7009, 0.6093], ["Ca", 0.6718, 0.1549, 0.9438], ["O", 0.4223, 0.4124, 0.803], ["Ca", 0.1427, 0.7035, 0.7031], ["O", 0.4957, 0.4916, 0.5517], ["O", 0.4771, 0.6051, 0.6485], ["O", 0.4645, 0.7912, 0.9007], ["O", 0.4786, 0.1493, 0.6549], ["O", 0.4744, 0.3884, 0.8529], ["Ca", 0.3813, 0.8391, 0.5782], ["Ca", 0.5596, 0.679, 0.6891], ["Ca", 0.1347, 0.3279, 0.7043], ["O", 0.2488, 0.8345, 0.9131], ["O", 0.1958, 0.5038, 0.6326], ["Ca", 0.4387, 0.9636, 0.6819], ["O", 0.335, 0.1794, 0.9681], ["Si", 0.2201, 0.8012, 0.6331], ["O", 0.3693, 0.1211, 0.6053], ["O", 0.864, 0.8386, 0.6512], ["O", 0.4973, 0.3057, 0.7578], ["Ca", 0.8256, 0.5531, 0.645], ["O", 0.7995, 0.4036, 0.6095], ["O", 0.2058, 0.9428, 0.6408], ["O", 0.0107, 0.0029, 0.6094], ["O", 0.6946, 0.3824, 0.7238], ["O", 0.826, 0.6575, 0.9676], ["O", 0.4529, 0.1578, 0.7128], ["Si", 0.4485, 0.4742, 0.8309], ["O", 0.1448, 0.3361, 0.9713], ["Si", 0.3727, 0.5588, 0.6242], ["O", 0.6681, 0.6852, 0.9193], ["Ca", 0.862, 0.0419, 0.5793], ["O", 0.2634, 0.0177, 0.7494], ["Ca", 0.4075, 0.8526, 0.8332], ["O", 0.3763, 0.8381, 0.6435], ["O", 0.6062, 0.1258, 0.748], ["Ca", 0.1753, 0.4887, 0.5817], ["Si", 0.6691, 0.1683, 0.5596], ["O", 0.6864, 0.8539, 0.9684], ["O", 0.3281, 0.6564, 0.5513], ["O", 0.6737, 0.8557, 0.5513], ["O", 0.0351, 0.1922, 0.6691], ["Ca", 0.5171, 0.5904, 0.888], ["Ca", 0.6441, 0.4929, 0.9419], ["O", 0.3166, 0.6581, 0.9674], ["Si", 0.8088, 0.2561, 0.6107], ["O", 0.391, 0.9735, 0.8019], ["Ca", 0.8569, 0.8435, 0.9447], ["O", 0.6685, 0.3278, 0.9668], ["Si", 0.8723, 0.8518, 0.6207], ["O", 0.8196, 0.6618, 0.5523], ["O", 0.6812, 0.6333, 0.7256], ["O", 0.3263, 0.1654, 0.5514], ["O", 0.7588, 0.1348, 0.6326], ["O", 0.9968, 0.4782, 0.971], ["O", 0.6606, 0.3106, 0.5505], ["Ca", 0.5057, 0.5275, 0.7565], ["O", 0.6635, 0.5106, 0.6818], ["Ca", 0.7068, 0.0156, 0.7247], ["Si", 0.7415, 0.5443, 0.7098], ["Si", 0.4032, 0.9042, 0.8978], ["O", 0.3784, 0.5337, 0.7202], ["O", 0.1732, 0.5324, 0.6828]]}, "structure_after_r2scan": {"lattice_angstrom": [[9.228, 5.328, 0.0], [-9.228, 5.328, 0.0], [0.0, 0.0, 52.745]], "sites_fractional": [["Si", 0.0052, 0.5016, 0.5215], ["Si", 0.1677, 0.8311, 0.5216], ["Si", 0.0011, 0.0002, 0.5209], ["Si", 0.1685, 0.332, 0.5123], ["Si", 0.332, 0.6659, 0.5206], ["Si", 0.3353, 0.1667, 0.5208], ["Si", 0.5018, 0.4987, 0.5211], ["Si", 0.6679, 0.8373, 0.521], ["Si", 0.5005, 0.001, 0.5177], ["Si", 0.6681, 0.3344, 0.5187], ["Si", 0.832, 0.6672, 0.5222], ["Si", 0.8334, 0.1649, 0.5167], ["C", 0.1673, 0.6661, 0.5081], ["C", 0.3328, 0.9997, 0.5082], ["C", 0.1686, 0.1651, 0.5076], ["C", 0.3356, 0.5004, 0.5079], ["C", 0.4995, 0.833, 0.5081], ["C", 0.5012, 0.3331, 0.5081], ["C", 0.6662, 0.6679, 0.5089], ["C", 0.8355, 0.9999, 0.5075], ["C", 0.6674, 0.168, 0.5062], ["C", 0.8362, 0.5009, 0.5091], ["C", 0.0007, 0.8329, 0.5091], ["C", 0.0012, 0.3337, 0.5074], ["Si", 0.1664, 0.6672, 0.4724], ["Si", 0.3329, 0.9996, 0.4722], ["Si", 0.1669, 0.1654, 0.4713], ["Si", 0.3345, 0.5009, 0.4713], ["Si", 0.4994, 0.8329, 0.4721], ["Si", 0.5006, 0.3334, 0.4722], ["Si", 0.667, 0.667, 0.4728], ["Si", 0.8333, 0.9986, 0.4719], ["Si", 0.666, 0.1666, 0.471], ["Si", 0.8343, 0.5012, 0.4727], ["Si", 0.9995, 0.8326, 0.4729], ["Si", 0.9999, 0.3339, 0.4709], ["C", 0.1667, 0.5, 0.46], ["C", 0.3333, 0.8333, 0.46], ["C", 0.1667, 1.0, 0.46], ["C", 0.3333, 0.3333, 0.46], ["C", 0.5, 0.6667, 0.46], ["C", 0.5, 0.1667, 0.46], ["C", 0.6667, 0.5, 0.46], ["C", 0.8333, 0.8333, 0.46], ["C", 0.6667, 1.0, 0.46], ["C", 0.8333, 0.3333, 0.46], ["C", 0.0, 0.6667, 0.46], ["C", 0.0, 0.1667, 0.46], ["Si", 0.1667, 0.5, 0.4241], ["Si", 0.3333, 0.8333, 0.4241], ["Si", 0.1667, 1.0, 0.4241], ["Si", 0.3333, 0.3333, 0.4241], ["Si", 0.5, 0.6667, 0.4241], ["Si", 0.5, 0.1667, 0.4241], ["Si", 0.6667, 0.5, 0.4241], ["Si", 0.8333, 0.8333, 0.4241], ["Si", 0.6667, 1.0, 0.4241], ["Si", 0.8333, 0.3333, 0.4241], ["Si", 0.0, 0.6667, 0.4241], ["Si", 0.0, 0.1667, 0.4241], ["C", 0.1667, 0.6667, 0.4121], ["C", 0.3333, 0.0, 0.4121], ["C", 0.1667, 0.1667, 0.4121], ["C", 0.3333, 0.5, 0.4121], ["C", 0.5, 0.8333, 0.4121], ["C", 0.5, 0.3333, 0.4121], ["C", 0.6667, 0.6667, 0.4121], ["C", 0.8333, 0.0, 0.4121], ["C", 0.6667, 0.1667, 0.4121], ["C", 0.8333, 0.5, 0.4121], ["C", 0.0, 0.8333, 0.4121], ["C", 0.0, 0.3333, 0.4121], ["Si", 0.1667, 0.6667, 0.3763], ["Si", 0.3333, 0.0, 0.3763], ["Si", 0.1667, 0.1667, 0.3763], ["Si", 0.3333, 0.5, 0.3763], ["Si", 0.5, 0.8333, 0.3763], ["Si", 0.5, 0.3333, 0.3763], ["Si", 0.6667, 0.6667, 0.3763], ["Si", 0.8333, 0.0, 0.3763], ["Si", 0.6667, 0.1667, 0.3763], ["Si", 0.8333, 0.5, 0.3763], ["Si", 0.0, 0.8333, 0.3763], ["Si", 0.0, 0.3333, 0.3763], ["C", 1.0, 0.5, 0.3645], ["C", 0.1667, 0.8333, 0.3645], ["C", 0.0, 0.0, 0.3645], ["C", 0.1667, 0.3333, 0.3645], ["C", 0.3333, 0.6667, 0.3645], ["C", 0.3333, 0.1667, 0.3645], ["C", 0.5, 0.5, 0.3645], ["C", 0.6667, 0.8333, 0.3645], ["C", 0.5, 1.0, 0.3645], ["C", 0.6667, 0.3333, 0.3645], ["C", 0.8333, 0.6667, 0.3645], ["C", 0.8333, 0.1667, 0.3645], ["Si", 1.0, 0.5, 0.3286], ["Si", 0.1667, 0.8333, 0.3286], ["Si", 0.0, 0.0, 0.3286], ["Si", 0.1667, 0.3333, 0.3286], ["Si", 0.3333, 0.6667, 0.3286], ["Si", 0.3333, 0.1667, 0.3286], ["Si", 0.5, 0.5, 0.3286], ["Si", 0.6667, 0.8333, 0.3286], ["Si", 0.5, 1.0, 0.3286], ["Si", 0.6667, 0.3333, 0.3286], ["Si", 0.8333, 0.6667, 0.3286], ["Si", 0.8333, 0.1667, 0.3286], ["C", 0.1667, 0.6667, 0.3167], ["C", 0.3333, 0.0, 0.3167], ["C", 0.1667, 0.1667, 0.3167], ["C", 0.3333, 0.5, 0.3167], ["C", 0.5, 0.8333, 0.3167], ["C", 0.5, 0.3333, 0.3167], ["C", 0.6667, 0.6667, 0.3167], ["C", 0.8333, 0.0, 0.3167], ["C", 0.6667, 0.1667, 0.3167], ["C", 0.8333, 0.5, 0.3167], ["C", 0.0, 0.8333, 0.3167], ["C", 0.0, 0.3333, 0.3167], ["H", 0.1667, 0.6667, 0.2964], ["H", 0.3333, 0.0, 0.2964], ["H", 0.1667, 0.1667, 0.2964], ["H", 0.3333, 0.5, 0.2964], ["H", 0.5, 0.8333, 0.2964], ["H", 0.5, 0.3333, 0.2964], ["H", 0.6667, 0.6667, 0.2964], ["H", 0.8333, 0.0, 0.2964], ["H", 0.6667, 0.1667, 0.2964], ["H", 0.8333, 0.5, 0.2964], ["H", 0.0, 0.8333, 0.2964], ["H", 0.0, 0.3333, 0.2964], ["Si", 0.9979, 0.4989, 0.0024], ["Si", 0.1611, 0.8294, 0.9992], ["Si", 0.0047, 0.0037, 0.9985], ["Si", 0.1649, 0.3333, 0.0029], ["Si", 0.329, 0.6648, 0.9987], ["Si", 0.3344, 0.1695, 0.9994], ["Si", 0.4972, 0.5017, 0.9989], ["Si", 0.6703, 0.8369, 0.9994], ["Si", 0.498, 0.9959, 0.9992], ["Si", 0.666, 0.3317, 0.9984], ["Si", 0.8319, 0.6653, 0.9989], ["Si", 0.835, 0.1666, 0.0017], ["C", 0.1652, 0.6661, 0.0121], ["C", 0.3316, 0.9991, 0.0108], ["C", 0.1684, 0.1681, 0.0122], ["C", 0.3322, 0.5009, 0.0119], ["C", 0.4988, 0.8308, 0.0111], ["C", 0.5016, 0.3357, 0.011], ["C", 0.6656, 0.667, 0.0111], ["C", 0.8363, 0.0017, 0.0118], ["C", 0.6657, 0.1649, 0.0111], ["C", 0.8309, 0.4986, 0.0116], ["C", 0.9979, 0.8332, 0.0113], ["C", 0.9984, 0.3328, 0.0137], ["Si", 0.1668, 0.667, 0.0477], ["Si", 0.3328, 0.9997, 0.0471], ["Si", 0.167, 0.1663, 0.0478], ["Si", 0.3338, 0.5007, 0.0477], ["Si", 0.4995, 0.8325, 0.0472], ["Si", 0.5006, 0.3341, 0.0471], ["Si", 0.6664, 0.6666, 0.0471], ["Si", 0.8339, 0.9999, 0.0476], ["Si", 0.6661, 0.1662, 0.0474], ["Si", 0.8323, 0.4999, 0.0475], ["Si", 0.9994, 0.8333, 0.0471], ["Si", 0.9995, 0.3329, 0.0488], ["C", 0.1667, 0.5, 0.0596], ["C", 0.3333, 0.8333, 0.0596], ["C", 0.1667, 1.0, 0.0596], ["C", 0.3333, 0.3333, 0.0596], ["C", 0.5, 0.6667, 0.0596], ["C", 0.5, 0.1667, 0.0596], ["C", 0.6667, 0.5, 0.0596], ["C", 0.8333, 0.8333, 0.0596], ["C", 0.6667, 1.0, 0.0596], ["C", 0.8333, 0.3333, 0.0596], ["C", 0.0, 0.6667, 0.0596], ["C", 0.0, 0.1667, 0.0596], ["Si", 0.1667, 0.5, 0.0955], ["Si", 0.3333, 0.8333, 0.0955], ["Si", 0.1667, 1.0, 0.0955], ["Si", 0.3333, 0.3333, 0.0955], ["Si", 0.5, 0.6667, 0.0955], ["Si", 0.5, 0.1667, 0.0955], ["Si", 0.6667, 0.5, 0.0955], ["Si", 0.8333, 0.8333, 0.0955], ["Si", 0.6667, 1.0, 0.0955], ["Si", 0.8333, 0.3333, 0.0955], ["Si", 0.0, 0.6667, 0.0955], ["Si", 0.0, 0.1667, 0.0955], ["C", 0.1667, 0.6667, 0.1074], ["C", 0.3333, 0.0, 0.1074], ["C", 0.1667, 0.1667, 0.1074], ["C", 0.3333, 0.5, 0.1074], ["C", 0.5, 0.8333, 0.1074], ["C", 0.5, 0.3333, 0.1074], ["C", 0.6667, 0.6667, 0.1074], ["C", 0.8333, 0.0, 0.1074], ["C", 0.6667, 0.1667, 0.1074], ["C", 0.8333, 0.5, 0.1074], ["C", 0.0, 0.8333, 0.1074], ["C", 0.0, 0.3333, 0.1074], ["Si", 0.1667, 0.6667, 0.1432], ["Si", 0.3333, 0.0, 0.1432], ["Si", 0.1667, 0.1667, 0.1432], ["Si", 0.3333, 0.5, 0.1432], ["Si", 0.5, 0.8333, 0.1432], ["Si", 0.5, 0.3333, 0.1432], ["Si", 0.6667, 0.6667, 0.1432], ["Si", 0.8333, 0.0, 0.1432], ["Si", 0.6667, 0.1667, 0.1432], ["Si", 0.8333, 0.5, 0.1432], ["Si", 0.0, 0.8333, 0.1432], ["Si", 0.0, 0.3333, 0.1432], ["C", 1.0, 0.5, 0.155], ["C", 0.1667, 0.8333, 0.155], ["C", 0.0, 0.0, 0.155], ["C", 0.1667, 0.3333, 0.155], ["C", 0.3333, 0.6667, 0.155], ["C", 0.3333, 0.1667, 0.155], ["C", 0.5, 0.5, 0.155], ["C", 0.6667, 0.8333, 0.155], ["C", 0.5, 1.0, 0.155], ["C", 0.6667, 0.3333, 0.155], ["C", 0.8333, 0.6667, 0.155], ["C", 0.8333, 0.1667, 0.155], ["Si", 1.0, 0.5, 0.1909], ["Si", 0.1667, 0.8333, 0.1909], ["Si", 0.0, 0.0, 0.1909], ["Si", 0.1667, 0.3333, 0.1909], ["Si", 0.3333, 0.6667, 0.1909], ["Si", 0.3333, 0.1667, 0.1909], ["Si", 0.5, 0.5, 0.1909], ["Si", 0.6667, 0.8333, 0.1909], ["Si", 0.5, 1.0, 0.1909], ["Si", 0.6667, 0.3333, 0.1909], ["Si", 0.8333, 0.6667, 0.1909], ["Si", 0.8333, 0.1667, 0.1909], ["C", 0.1667, 0.6667, 0.2029], ["C", 0.3333, 0.0, 0.2029], ["C", 0.1667, 0.1667, 0.2029], ["C", 0.3333, 0.5, 0.2029], ["C", 0.5, 0.8333, 0.2029], ["C", 0.5, 0.3333, 0.2029], ["C", 0.6667, 0.6667, 0.2029], ["C", 0.8333, 0.0, 0.2029], ["C", 0.6667, 0.1667, 0.2029], ["C", 0.8333, 0.5, 0.2029], ["C", 0.0, 0.8333, 0.2029], ["C", 0.0, 0.3333, 0.2029], ["H", 0.1667, 0.6667, 0.2232], ["H", 0.3333, 0.0, 0.2232], ["H", 0.1667, 0.1667, 0.2232], ["H", 0.3333, 0.5, 0.2232], ["H", 0.5, 0.8333, 0.2232], ["H", 0.5, 0.3333, 0.2232], ["H", 0.6667, 0.6667, 0.2232], ["H", 0.8333, 0.0, 0.2232], ["H", 0.6667, 0.1667, 0.2232], ["H", 0.8333, 0.5, 0.2232], ["H", 0.0, 0.8333, 0.2232], ["H", 0.0, 0.3333, 0.2232], ["Ca", 0.4723, 0.3197, 0.5801], ["O", 0.353, 0.4159, 0.6055], ["Si", 0.1216, 0.5185, 0.6558], ["Si", 0.356, 0.6392, 0.7327], ["O", 0.1789, 0.5502, 0.7356], ["O", 0.1985, 0.7584, 0.6037], ["Ca", 0.6356, 0.6806, 0.5766], ["Ca", 0.9392, 0.4111, 0.7348], ["Ca", 0.1223, 0.2387, 0.6284], ["O", 0.658, 0.9377, 0.6845], ["O", 0.024, 0.3659, 0.9293], ["O", 0.3995, 0.7945, 0.7187], ["O", 0.5252, 0.0254, 0.5495], ["O", 0.6877, 0.1447, 0.589], ["Si", 0.3634, 0.113, 0.6356], ["O", 0.0162, 0.0153, 0.9681], ["Ca", 0.0926, 0.0112, 0.6712], ["O", 0.9774, 0.2781, 0.5975], ["O", 0.4433, 0.6889, 0.6025], ["O", 0.4833, 0.5029, 0.9676], ["O", 0.177, 0.8289, 0.5523], ["O", 0.8183, 0.1714, 0.5478], ["O", 0.0163, 0.4905, 0.5519], ["O", 0.446, 0.3593, 0.9111], ["O", 0.503, 0.0629, 0.9118], ["O", 0.935, 0.5974, 0.711], ["Si", 0.2879, 0.0607, 0.7202], ["O", 0.9519, 0.4066, 0.6557], ["Ca", 0.4554, 0.209, 0.8844], ["O", 0.7524, 0.8521, 0.6066], ["O", 0.0129, 0.0177, 0.5513], ["Ca", 0.9564, 0.6142, 0.5802], ["O", 0.3955, 0.9464, 0.8684], ["Si", 0.58, 0.2335, 0.7375], ["O", 0.1166, 0.6739, 0.6518], ["Ca", 0.142, 0.6476, 0.9421], ["Ca", 0.5097, 0.7272, 0.9434], ["O", 0.4435, 0.6886, 0.7598], ["Ca", 0.6271, 0.8816, 0.6373], ["Si", 0.0047, 0.3381, 0.9587], ["Ca", 0.2977, 0.3195, 0.9448], ["O", 0.2416, 0.1759, 0.711], ["O", 0.9133, 0.2204, 0.7167], ["Ca", 0.1716, 0.9912, 0.5788], ["O", 0.499, 0.9923, 0.968], ["Ca", 0.4133, 0.8962, 0.7622], ["O", 0.2958, 0.2061, 0.648], ["O", 0.4534, 0.6165, 0.837], ["O", 0.8597, 0.1914, 0.9693], ["Ca", 0.3792, 0.1496, 0.7879], ["O", 0.1538, 0.8151, 0.9684], ["O", 0.2268, 0.933, 0.6991], ["Ca", 0.8507, 0.1814, 0.6722], ["Ca", 0.4591, 0.3044, 0.6792], ["Ca", 0.3193, 0.9951, 0.9469], ["O", 0.89, 0.7085, 0.6122], ["Ca", 0.6694, 0.1509, 0.9447], ["O", 0.4281, 0.3954, 0.8042], ["Ca", 0.1622, 0.6994, 0.7021], ["O", 0.4942, 0.4889, 0.5516], ["O", 0.4964, 0.6022, 0.6473], ["O", 0.4593, 0.7823, 0.901], ["O", 0.4971, 0.1507, 0.655], ["O", 0.4814, 0.3969, 0.855], ["Ca", 0.3928, 0.8367, 0.5777], ["Ca", 0.5886, 0.6786, 0.687], ["Ca", 0.1566, 0.3301, 0.7039], ["O", 0.2465, 0.8329, 0.9132], ["O", 0.2148, 0.5046, 0.6317], ["Ca", 0.4569, 0.9623, 0.6813], ["O", 0.3355, 0.1776, 0.9685], ["Si", 0.2398, 0.8023, 0.6331], ["O", 0.3846, 0.1228, 0.6053], ["O", 0.8722, 0.8537, 0.6517], ["O", 0.5201, 0.3016, 0.7581], ["Ca", 0.8479, 0.5462, 0.6444], ["O", 0.8185, 0.4037, 0.6097], ["O", 0.2258, 0.9438, 0.6413], ["O", 0.0271, 0.007, 0.61], ["O", 0.7144, 0.3733, 0.7234], ["O", 0.8255, 0.6563, 0.968], ["O", 0.4698, 0.1529, 0.713], ["Si", 0.4528, 0.4703, 0.8311], ["O", 0.1439, 0.3353, 0.9712], ["Si", 0.3903, 0.558, 0.623], ["O", 0.6688, 0.6803, 0.9194], ["Ca", 0.8681, 0.0385, 0.5788], ["O", 0.2822, 0.0134, 0.7496], ["Ca", 0.4149, 0.8437, 0.8341], ["O", 0.3964, 0.8387, 0.6434], ["O", 0.6238, 0.1183, 0.7481], ["Ca", 0.1854, 0.482, 0.5797], ["Si", 0.6748, 0.1676, 0.5596], ["O", 0.6856, 0.8513, 0.9686], ["O", 0.3318, 0.6552, 0.5511], ["O", 0.6742, 0.8572, 0.5515], ["O", 0.0589, 0.1978, 0.669], ["Ca", 0.5152, 0.5825, 0.8892], ["Ca", 0.6463, 0.4905, 0.9431], ["O", 0.317, 0.6578, 0.9677], ["Si", 0.8241, 0.2545, 0.6099], ["O", 0.4043, 0.964, 0.8016], ["Ca", 0.8564, 0.8414, 0.9454], ["O", 0.6677, 0.3253, 0.9672], ["Si", 0.8904, 0.8548, 0.6212], ["O", 0.8221, 0.6605, 0.5528], ["O", 0.705, 0.626, 0.7265], ["O", 0.3289, 0.1657, 0.5513], ["O", 0.7773, 0.1343, 0.6321], ["O", 0.997, 0.4767, 0.9709], ["O", 0.6637, 0.3094, 0.551], ["Ca", 0.5239, 0.5213, 0.7554], ["O", 0.6891, 0.5094, 0.6822], ["Ca", 0.7265, 0.0117, 0.7242], ["Si", 0.7642, 0.5382, 0.7103], ["Si", 0.4008, 0.8978, 0.8981], ["O", 0.4076, 0.5358, 0.7183], ["O", 0.2023, 0.5352, 0.6819]]}, "definitions": "The barrier for holes is the channel's valence edge less the insulator's, and that for electrons is the insulator's conduction edge less the channel's. By our own rule, the glass's valence edge passes over one filled level for every 20 anions, which in oxides usually puts it 0.2 to 0.7 eV under the highest, and with nitrogen can put it further. Its conduction edge passes over up to as many empty levels that are spread over fewer than ten atoms.", "run_times": ["r²SCAN and HSE06 on the channel's crystal (8 atoms): 8 s on 16 vCPUs (Intel Xeon).", "melt, quench and vibrations of the glass with PET-MAD, 6 runs (115 atoms): 1,193 to 2,113 s each on 4 vCPUs (Intel Xeon).", "r²SCAN relaxation of the glass in the DFT code, 6 runs (115 atoms): 186 to 749 s each on 16 vCPUs (AMD EPYC).", "levels of the glass in the DFT code, once with HSE06 and twice with dielectric-dependent PBE0, 6 runs (115 atoms): 310 to 515 s each on 16 vCPUs (AMD EPYC).", "melt and quench of the insulator on the channel with PET-MAD, 10 runs (286 atoms): 1,380 to 2,929 s each on 16 vCPUs (AMD EPYC).", "r²SCAN relaxation of the stack in the DFT code, 10 runs (382 atoms): 188 to 644 s each on 16 vCPUs (AMD EPYC, Intel Xeon)."]}